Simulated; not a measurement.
{"formula": "Nb12MoSn3", "space_group": "Pmmm", "property": "electric field gradients and quadrupole couplings", "method": {"name": "r²SCAN", "program": "dft", "known_error": "In our tests on 74 crystals, 83 quadrupole couplings of various elements lay typically 10% from the measured ones, and within 25% four times in five, though small ones can be far off."}, "notes": ["The gradients are for atoms at rest. Vzz is the tensor's principal value of largest size. A coupling is the size of eQVzz/h, for the isotope's tabulated quadrupole moment Q (Stone, IAEA, INDC(NDS)-0833, 2021). A site's number counts its element's sites in the structure's order.", "Spin–orbit coupling is left out, which can move the gradients at and beside Sn. In our tests it moved some heavy elements' by next to nothing, and Bi's in Bi₂Se₃ by over half."], "caution": "Some of these results are doubtful; see the notes after them.", "values": {"sites": {"Nb1": {"Vzz_1e21_V_per_m2": -8.99, "asymmetry": 0.59, "Vzz_axis": "along b", "isotope": "93Nb", "quadrupole_coupling_size_MHz": 69.6, "highest_NQR_line_MHz": 11.3}, "Nb2": {"Vzz_1e21_V_per_m2": 7.91, "asymmetry": 0.22, "Vzz_axis": "along a (towards a neighbouring Nb)", "isotope": "93Nb", "quadrupole_coupling_size_MHz": 61.2, "highest_NQR_line_MHz": 10.2}, "Nb3": {"Vzz_1e21_V_per_m2": 13.2, "asymmetry": 0.78, "Vzz_axis": "along c (towards a neighbouring Nb)", "isotope": "93Nb", "quadrupole_coupling_size_MHz": 102, "highest_NQR_line_MHz": 16.2}, "Nb4": {"Vzz_1e21_V_per_m2": 2.03, "asymmetry": 0.82, "Vzz_axis": "along c (towards a neighbouring Nb)", "isotope": "93Nb", "quadrupole_coupling_size_MHz": 15.7, "highest_NQR_line_MHz": 2.47}, "Nb5": {"Vzz_1e21_V_per_m2": 7.65, "asymmetry": 0.56, "Vzz_axis": "along b (towards a neighbouring Nb)", "isotope": "93Nb", "quadrupole_coupling_size_MHz": 59.2, "highest_NQR_line_MHz": 9.61}, "Mo": {"Vzz_1e21_V_per_m2": -2.57, "asymmetry": 0.26, "isotope": "95Mo", "quadrupole_coupling_size_MHz": 1.37, "highest_NQR_line_MHz": 0.404}, "Sn1": {"Vzz_1e21_V_per_m2": 1.47, "asymmetry": 0.8}, "Sn2": {"Vzz_1e21_V_per_m2": 0.38, "asymmetry": 0.39}}}, "structure": {"cell": {"a": 5.273, "b": 5.287, "c": 10.543}, "sites": [["Nb", "2i", 0.2588, 0, 0], ["Nb", "2j", 0.249, 0, 0.5], ["Nb", "2r", 0, 0.5, 0.1175], ["Nb", "2r", 0, 0.5, 0.3715], ["Nb", "4v", 0.5, 0.2575, 0.2434], ["Mo", "1f", 0.5, 0.5, 0], ["Sn", "1h", 0.5, 0.5, 0.5], ["Sn", "2q", 0, 0, 0.25]], "relaxed_in": "r²SCAN", "starting_structure": "a calculated one from the Alexandria database"}, "ground_state": {"method": "r²SCAN", "program": "dft", "energy_above_hull_meV_per_atom": 0, "magnetic_order": "none"}, "notes_on_the_results": {"notes": ["By Löwdin's projections, Nb1's d orbitals hold 4.33 electrons, and dxy + dx²−y² − (dxz + dyz)/2 − dz² is +0.05, with z along the axis of Vzz; Nb2's d orbitals hold 4.40 electrons, and dxy + dx²−y² − (dxz + dyz)/2 − dz² is −0.09, with z along the axis of Vzz; Nb3's d orbitals hold 4.37 electrons, and dxy + dx²−y² − (dxz + dyz)/2 − dz² is −0.19, with z along the axis of Vzz. These counts move charge from anions to cations, so they compare only between sites with like neighbours, and to about 0.03 electron. A positive imbalance makes Vzz more positive, but uneven p orbitals, which aren't counted, often outweigh it.", "At Mo, Sn1 and Sn2, a coarser mesh of k-points may change the gradient by up to a quarter, or by 0.04 × 10²¹ V/m² where it is small.", "Where the asymmetry is near 1, Vzz's sign and axis say little."]}, "run_times": {"this_property": ["r²SCAN single point with electric field gradients, 2 runs (16 atoms): 15 s (294 k-points) and 20 s (648 k-points) on 16 vCPUs (AMD EPYC).", "r²SCAN single point (16 atoms, 294 k-points): 18 s on 16 vCPUs (AMD EPYC).", "Together these used 14 vCPU-minutes."]}}